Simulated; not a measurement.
{"formula": "Ca2Ir3PdGe4", "space_group": "P-4m2", "property": "plasma frequency and Fermi velocity", "method": {"name": "r²SCAN", "program": "The DFT code and BoltzTraP2 26.3.1", "known_error": "In our tests on 28 metals, its plasma frequencies missed the measured ones by 13% in the median and were mostly too high, most of all in the magnets Fe and FeSn, at 1.7 and 2.6 times the measured."}, "notes": ["BoltzTraP2 interpolated the bands from 720 irreducible k-points. The sums over the Fermi surface are at 300 K, without spin–orbit coupling. The plasma frequency is Drude's, unscreened. All electrons are taken to have one mean free path λ, which isn't calculated. Correlations that make electrons heavier are left out."], "structure": {"cell": {"a": 4.223, "c": 10.175}, "sites": [["Ca", "2g", 0, 0.5, 0.2548], ["Ir", "1a", 0, 0, 0], ["Ir", "2g", 0, 0.5, 0.6282], ["Pd", "1b", 0.5, 0.5, 0], ["Ge", "1c", 0.5, 0.5, 0.5], ["Ge", "1d", 0, 0, 0.5], ["Ge", "2g", 0, 0.5, 0.8675]], "relaxed_in": "r²SCAN", "starting_structure": "a calculated one from the Alexandria database"}, "values": {"plasma_frequency_eV": 3.89, "rms_fermi_velocity_1e5_m_per_s": 4.21, "resistivity_times_mean_free_path_1e-16_ohm_m2": 14.8, "lowest_plasma_frequency_eV": 2.51, "highest_plasma_frequency_eV": 4.41, "resistivity_times_mean_free_path_along_best_axis_1e-16_ohm_m2": 11.9, "resistivity_times_mean_free_path_along_worst_axis_1e-16_ohm_m2": 29.0}, "ground_state": {"method": "r²SCAN", "program": "dft", "energy_above_hull_meV_per_atom": 51, "magnetic_order": "none"}, "notes_on_the_results": {"notes": ["The plasma frequency is 4.41 eV in the ab plane and 2.51 along c, with a root mean square of 3.89. On their own k-mesh, these sums have 0.59 states per eV and atom at the Fermi level.", "The resistivity times λ is 11.9 × 10⁻¹⁶ Ω m² in the ab plane and 29.0 along c, with a harmonic mean of 14.8."]}, "run_times": {"this_property": ["r²SCAN single point with band energies (10 atoms, 256 k-points, bands at 50 k-points): 33 s on 4 vCPUs (AMD EPYC).", "r²SCAN single point with band energies, 6 runs (10 atoms, 256 k-points): from 14 s (bands at 288 k-points) to 66 s (bands at 320 k-points) on 16 vCPUs, summing to 3.7 min.", "BoltzTraP2, band interpolation and Boltzmann transport, 4 runs (10 atoms, 8 bands): from 4 s (50 irreducible k-points) to 10 s (720 irreducible k-points) on 4 vCPUs (AMD EPYC), summing to 25 s.", "Together these used 63 vCPU-minutes."]}}